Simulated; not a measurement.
{"material": "amorphous SiO₂/largely crystalline HfO₂ with an oxide layer of 75% Ga and 25% Te", "family": "dipole layers between amorphous silica and largely crystalline hafnia", "design": {"dopant": "Te", "codopant": "Ga", "share": 75}, "added_cations_1e14_per_cm2": {"Ga": 5.44, "Te": 1.81}, "method": "Learned potentials made this structure. NEP89 quenched the two films, and PET-MAD relaxed them, and then, with every mass set to 25 u, melted the middle of the stack at 5000 K, held it at 3200 K for 4.5 ps, cooled it to 1400 K in 9 ps and then to 100 K, and relaxed it. r²SCAN at 500 eV (PAW, Γ point, dipole correction) then relaxed it for up to 12 steps, towards 0.12 eV/Å. Atoms tagged 0 stayed where the potentials put them, and those tagged 2 moved as one body. The undoped stacks' and crystalline oxides' values were calculated beforehand in the DFT code, with the same PAW files. A threshold shift is the vacuum step of a blank, which is the same stack with a layer of HfO₂, less this stack's.", "check_against_measurements": "This method missed its check: for six elements, differences between mean shifts were 0.32 V off, where 0.25 was allowed and predicting no change gives 0.44. That supports a large change's direction, and not its size. The other quantities are unchecked. No measured shift was compared for Ga. No measured shift was compared for Te.", "limits": "There is no silicon channel, gate metal or fixed charge, and the layer was put at the interface by hand. The potentials have no explicit long-range electrostatics. PET-MAD's energies favour large dipoles more than r²SCAN's do, so it probably exaggerates differences between layers. The slab's free faces can set its gap. The melt's height is fixed by an assumed volume for each oxide, which the added thickness mostly repeats.", "note": "This is one small glass. Its step scatters from glass to glass by 0.6 to 1.2 V, depending on the layer, so only the mean of many is a prediction. A state's shares are as the DFT code divides it among the atoms, and another division would give other shares.", "zero_of_the_shifts": "The blank only adds HfO₂ to HfO₂, which should shift nothing, yet its vacuum step lies 0.26 ± 0.05 V from that of the stack with no layer, for an unknown cause. So the zero of these shifts is unsure by about that much, and those from the blank were mostly more negative than the measured ones. This layer's mean shift is negative from the blank and positive from the stack with no layer, so the calculation doesn't show which way it moves a threshold.", "threshold_shift_of_all_cells_V": {"mean": -0.071, "standard_error": 0.067, "cells": 128, "mean_from_the_stack_with_no_layer": 0.193}, "r2SCAN": {"vacuum_step_hafnia_less_silica_eV": -1.801, "slab_gap_eV": 4.155, "highest_filled_state_shares": {"Si": 0.0, "O": 0.92, "Hf": 0.01, "Te": 0.02, "Ga": 0.04}, "lowest_empty_state_shares": {"Si": 0.0, "O": 0.4, "Hf": 0.59, "Te": 0.01, "Ga": 0.0}, "threshold_shift_V": -0.174, "largest_force_left_eV_per_angstrom": 0.072, "dopants": {"Ga": {"effective_coordination_number": 3.94, "oxygen_bond_angstrom": 1.859, "share_of_its_oxygens_on_Si": 0.53, "share_of_its_oxygens_on_Hf": 0.24}, "Te": {"effective_coordination_number": 3.25, "oxygen_bond_angstrom": 1.927, "share_of_its_oxygens_on_Si": 0.29, "share_of_its_oxygens_on_Hf": 0.71}}, "Si_O_Si_bridges": 42, "oxygens_on_one_Si": 12, "O_O_bonds": 0}, "structure_from_the_learned_potentials": {"cell_angstrom": [10.5, 10.5, 29.0], "elements": "Si Si O O O Si O Si Si O O Si O O Si O O O O O O Si O O Si Si Si Si O O O Si O O O O Si O Si O O O O O Si O O O Si O O Si O Si O O Si O O O Si O Si O O O O O Si O Si O O O O Hf O Hf O Hf O O Hf O Hf Hf O O Hf O O O Hf O Hf O Hf O O O Hf O Hf O Hf Hf O Hf O O O O O O O O O O O O Hf O O O O Hf Hf O O Hf O O O Hf Hf Hf O Hf O O Hf O O O O Te Ga O Ga O Ga O O O Ga O O O O Ga O O Ga Te O", "tags": "011011000100011110110110101111011001110111111100100100111010000011000100212111112222122221121212211111221112212111212121221212121222212221112211111111111111111111111", "positions_angstrom": [[5.265, 9.789, 6.34], [7.541, 5.75, 9.38], [6.887, 6.073, 12.794], [4.364, 3.748, 6.745], [8.583, 5.161, 10.493], [2.993, 3.93, 14.563], [2.082, 4.79, 7.395], [4.171, 7.804, 8.353], [0.012, 1.104, 7.067], [4.252, 9.703, 11.942], [4.382, 6.175, 8.073], [0.307, 8.926, 6.075], [2.952, 1.602, 7.55], [10.42, 2.228, 14.0], [10.286, 7.501, 11.09], [6.446, 1.565, 13.312], [3.744, 7.519, 18.138], [5.263, 8.869, 7.717], [0.018, 3.609, 11.58], [4.834, 7.261, 14.903], [6.665, 4.502, 8.866], [5.792, 5.774, 11.612], [1.797, 2.936, 9.273], [0.81, 10.486, 6.178], [1.508, 9.015, 12.978], [8.231, 9.89, 6.312], [3.751, 6.826, 13.725], [8.081, 7.032, 13.341], [4.472, 3.272, 14.341], [1.972, 0.033, 12.708], [0.596, 0.721, 8.565], [9.084, 4.621, 14.73], [2.13, 3.405, 13.276], [3.448, 6.298, 5.704], [4.139, 8.991, 5.414], [0.928, 8.514, 11.56], [3.238, 0.42, 11.738], [7.158, 2.273, 10.555], [2.056, 1.378, 8.883], [4.468, 6.459, 12.291], [9.445, 8.147, 9.875], [0.263, 8.961, 14.079], [6.457, 6.615, 10.324], [4.585, 0.738, 14.96], [10.153, 4.742, 10.46], [4.022, 1.682, 12.37], [1.498, 8.148, 5.284], [10.365, 4.466, 8.872], [0.539, 3.474, 13.136], [6.758, 9.815, 5.654], [2.825, 8.132, 7.495], [6.141, 3.277, 9.836], [8.307, 6.558, 8.165], [2.994, 7.885, 5.887], [4.106, 8.049, 9.903], [2.774, 0.675, 10.171], [4.886, 1.793, 13.763], [8.932, 0.849, 6.704], [9.264, 7.221, 12.293], [9.318, 9.075, 5.386], [3.603, 5.219, 6.965], [0.397, 2.699, 6.956], [4.455, 2.186, 7.351], [5.073, 0.924, 6.514], [5.508, 4.255, 11.081], [0.509, 6.091, 10.757], [5.297, 2.321, 8.75], [10.45, 8.149, 7.494], [1.056, 3.74, 8.065], [8.643, 6.207, 14.655], [9.045, 8.014, 8.323], [8.076, 9.159, 7.745], [2.018, 5.819, 23.656], [0.33, 4.641, 18.14], [9.014, 5.819, 23.653], [9.063, 8.856, 18.244], [7.279, 4.788, 18.129], [3.681, 6.088, 19.637], [8.674, 0.484, 12.755], [7.258, 0.896, 19.53], [9.007, 3.01, 23.712], [2.013, 0.569, 23.662], [0.265, 1.861, 23.29], [0.269, 0.607, 21.706], [8.965, 3.507, 18.165], [9.021, 9.698, 22.193], [9.019, 0.57, 23.664], [0.264, 3.334, 21.904], [3.766, 7.109, 23.288], [8.837, 7.267, 19.442], [3.641, 4.616, 18.308], [5.516, 8.259, 23.715], [7.228, 6.045, 19.651], [5.512, 0.569, 23.649], [2.034, 8.686, 18.352], [7.274, 0.602, 21.706], [2.017, 4.447, 22.185], [9.021, 4.741, 20.026], [0.306, 7.367, 17.875], [1.994, 2.025, 19.484], [5.532, 3.54, 18.265], [5.426, 9.986, 20.006], [9.011, 4.444, 22.186], [7.252, 5.855, 21.706], [0.269, 6.01, 19.584], [3.773, 0.907, 19.552], [0.279, 9.932, 18.2], [5.509, 4.449, 22.189], [2.018, 3.011, 23.713], [6.508, 7.333, 17.281], [2.016, 8.261, 23.714], [9.123, 4.078, 16.227], [2.124, 10.007, 20.006], [5.473, 2.016, 19.778], [7.27, 8.58, 21.903], [9.046, 2.016, 19.695], [5.511, 5.817, 23.667], [9.008, 10.01, 20.021], [3.754, 0.6, 21.701], [0.078, 2.14, 17.606], [5.517, 9.69, 22.185], [5.509, 3.009, 23.713], [1.919, 7.263, 19.821], [3.767, 8.576, 21.896], [5.603, 7.279, 19.815], [3.761, 1.86, 23.282], [2.009, 3.491, 18.0], [3.763, 3.323, 21.888], [5.516, 4.714, 20.02], [7.265, 7.108, 23.29], [0.269, 8.58, 21.893], [0.27, 5.856, 21.701], [7.259, 3.329, 21.894], [0.246, 0.909, 19.546], [0.269, 7.113, 23.284], [2.018, 9.697, 22.187], [3.77, 5.852, 21.704], [5.403, 8.695, 18.389], [7.232, 9.811, 18.138], [1.948, 4.758, 20.086], [7.262, 1.863, 23.284], [9.021, 8.259, 23.716], [3.912, 2.132, 17.708], [7.211, 2.274, 17.969], [1.933, 8.515, 16.284], [0.418, 7.573, 15.788], [7.182, 0.804, 11.654], [2.272, 3.573, 15.976], [0.19, 1.479, 15.796], [9.363, 8.642, 16.171], [8.381, 1.901, 13.956], [8.066, 3.682, 13.907], [8.969, 0.73, 15.391], [0.026, 4.773, 13.97], [3.467, 0.862, 16.35], [7.66, 8.477, 13.892], [3.798, 10.072, 17.879], [5.248, 4.714, 16.491], [6.899, 9.781, 10.735], [5.349, 9.002, 10.728], [1.755, 0.664, 15.947], [3.04, 5.54, 14.374], [8.957, 9.729, 14.23], [6.179, 6.146, 15.794], [2.628, 7.974, 13.532]]}, "structure_after_r2SCAN": {"cell_angstrom": [10.5, 10.5, 29.0], "elements": "Si Si O O O Si O Si Si O O Si O O Si O O O O O O Si O O Si Si Si Si O O O Si O O O O Si O Si O O O O O Si O O O Si O O Si O Si O O Si O O O Si O Si O O O O O Si O Si O O O O Hf O Hf O Hf O O Hf O Hf Hf O O Hf O O O Hf O Hf O Hf O O O Hf O Hf O Hf Hf O Hf O O O O O O O O O O O O Hf O O O O Hf Hf O O Hf O O O Hf Hf Hf O Hf O O Hf O O O O Te Ga O Ga O Ga O O O Ga O O O O Ga O O Ga Te O", "tags": "011011000100011110110110101111011001110111111100100100111010000011000100212111112222122221121212211111221112212111212121221212121222212221112211111111111111111111111", "positions_angstrom": [[5.265, 9.789, 6.34], [7.502, 5.781, 9.356], [6.776, 6.257, 12.692], [4.364, 3.748, 6.745], [8.548, 5.248, 10.482], [2.906, 4.189, 14.417], [2.082, 4.79, 7.395], [4.171, 7.804, 8.353], [0.012, 1.104, 7.067], [4.228, 9.831, 11.983], [4.382, 6.175, 8.073], [0.307, 8.926, 6.075], [2.952, 1.602, 7.55], [10.317, 2.436, 13.92], [10.248, 7.614, 11.045], [6.351, 1.731, 13.269], [3.503, 8.029, 17.906], [5.263, 8.869, 7.717], [-0.032, 3.696, 11.505], [4.706, 7.604, 14.729], [6.665, 4.502, 8.866], [5.69, 5.896, 11.515], [1.799, 2.935, 9.27], [0.81, 10.486, 6.178], [1.383, 9.221, 12.865], [8.231, 9.89, 6.312], [3.649, 7.071, 13.575], [7.964, 7.236, 13.205], [4.381, 3.504, 14.232], [1.902, 0.224, 12.638], [0.596, 0.721, 8.565], [8.955, 4.834, 14.503], [2.059, 3.607, 13.155], [3.448, 6.298, 5.704], [4.139, 8.991, 5.414], [0.86, 8.689, 11.445], [3.213, 0.54, 11.716], [7.102, 2.377, 10.593], [2.056, 1.378, 8.883], [4.378, 6.633, 12.171], [9.37, 8.234, 9.863], [0.112, 9.198, 13.935], [6.394, 6.677, 10.22], [4.413, 0.996, 14.865], [10.114, 4.841, 10.416], [3.964, 1.857, 12.264], [1.498, 8.148, 5.284], [10.365, 4.466, 8.872], [0.466, 3.65, 13.051], [6.758, 9.815, 5.654], [2.825, 8.132, 7.495], [6.078, 3.332, 9.835], [8.307, 6.558, 8.165], [2.994, 7.885, 5.887], [4.045, 8.11, 9.892], [2.81, 0.674, 10.133], [4.794, 2.017, 13.667], [8.932, 0.849, 6.704], [9.224, 7.369, 12.248], [9.318, 9.075, 5.386], [3.603, 5.219, 6.965], [0.397, 2.699, 6.956], [4.455, 2.186, 7.351], [5.073, 0.924, 6.514], [5.404, 4.36, 11.031], [0.463, 6.2, 10.714], [5.297, 2.321, 8.75], [10.45, 8.149, 7.494], [1.056, 3.74, 8.065], [8.531, 6.416, 14.517], [9.045, 8.014, 8.323], [8.076, 9.159, 7.745], [1.738, 6.398, 23.4], [0.058, 5.152, 17.873], [8.733, 6.398, 23.396], [8.779, 9.354, 17.985], [7.054, 5.287, 17.851], [3.415, 6.618, 19.379], [8.588, 0.655, 12.695], [6.992, 1.41, 19.286], [8.726, 3.589, 23.456], [1.732, 1.148, 23.406], [-0.016, 2.44, 23.034], [-0.012, 1.186, 21.45], [8.708, 3.981, 17.96], [8.74, 10.277, 21.936], [8.738, 1.149, 23.407], [-0.017, 3.912, 21.647], [3.485, 7.688, 23.032], [8.566, 7.806, 19.212], [3.378, 5.12, 18.075], [5.235, 8.838, 23.459], [6.953, 6.587, 19.368], [5.231, 1.147, 23.392], [1.779, 9.206, 18.101], [6.993, 1.181, 21.45], [1.736, 5.025, 21.928], [8.743, 5.289, 19.774], [0.042, 7.857, 17.666], [1.754, 2.56, 19.285], [5.276, 4.039, 18.034], [5.175, 10.535, 19.773], [8.73, 5.023, 21.93], [6.971, 6.434, 21.45], [-0.002, 6.529, 19.33], [3.524, 1.443, 19.33], [-0.012, 10.409, 17.945], [5.228, 5.028, 21.932], [1.738, 3.59, 23.456], [6.292, 7.77, 17.181], [1.735, 8.84, 23.458], [8.906, 4.249, 15.983], [1.829, 10.555, 19.753], [5.22, 2.562, 19.577], [6.99, 9.158, 21.647], [8.784, 2.535, 19.474], [5.23, 6.396, 23.41], [8.734, 10.542, 19.76], [3.473, 1.179, 21.444], [-0.128, 2.593, 17.458], [5.236, 10.269, 21.929], [5.228, 3.588, 23.456], [1.658, 7.802, 19.574], [3.486, 9.154, 21.639], [5.327, 7.828, 19.636], [3.48, 2.438, 23.026], [1.745, 3.986, 17.801], [3.482, 3.902, 21.631], [5.265, 5.267, 19.748], [6.984, 7.687, 23.034], [-0.012, 9.158, 21.637], [-0.01, 6.435, 21.445], [6.978, 3.908, 21.637], [-0.005, 1.405, 19.294], [-0.012, 7.692, 23.028], [1.737, 10.276, 21.93], [3.489, 6.431, 21.448], [5.152, 9.203, 18.194], [6.96, 10.312, 17.893], [1.666, 5.298, 19.824], [6.981, 2.442, 23.028], [8.74, 8.838, 23.459], [3.706, 2.612, 17.511], [6.942, 2.765, 17.742], [1.71, 8.868, 16.067], [0.224, 7.878, 15.612], [7.095, 0.878, 11.611], [2.111, 3.885, 15.799], [-0.026, 1.792, 15.713], [9.125, 8.94, 15.926], [8.239, 2.13, 13.826], [7.994, 3.908, 13.604], [8.772, 1.012, 15.312], [-0.061, 4.982, 13.83], [3.26, 1.307, 16.188], [7.499, 8.68, 13.721], [3.554, 10.553, 17.702], [5.012, 5.176, 16.251], [6.801, 9.874, 10.681], [5.244, 9.115, 10.705], [1.544, 1.005, 15.939], [2.962, 5.785, 14.232], [8.777, 9.947, 14.174], [6.05, 6.578, 15.668], [2.476, 8.161, 13.411]]}, "run_times": ["melt and quench of 2 cells with the learned potential PET-MAD, 64 runs (165 atoms): 2,039 to 6,008 s each on 4 vCPUs (AMD EPYC, Intel Xeon).", "r²SCAN relaxation, 128 runs (165 atoms): 120 to 684 s each on 16 vCPUs (AMD EPYC, Intel Xeon).", "HSE06 single point, 4 runs (165 atoms): 611 to 783 s each on 16 vCPUs (AMD EPYC)."]}